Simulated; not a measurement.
{"material": "monolayer WSSe (Se side down) on RuO₂(110)", "family": "contacts to monolayer semiconductors", "design": {"channel": "Se-down-WSSe", "contact": "RuO2", "face": null}, "system": "monolayer WSSe (Se side down) on RuO₂(110)", "channel": "WSSe (Se side down)", "contact": "RuO₂", "contact_structure": "rutile", "contact_face": "(110)", "method": "One unstrained sheet on a slab of the contact, relaxed in r²SCAN+rVV10 by our DFT code, with 0.1 eV of Gaussian smearing, from a structure that the learned potential PET-MAD had chosen and relaxed. The free sheet's HSE06 band edges, with spin–orbit shifts from r²SCAN in VASP, are placed by the electrostatic potential at the sheet's innermost atoms. The values are the cells' weighted mean.", "check_against_measurements": {"summary": "Against published spectra of 18 monolayers on clean conductors (such as those of Bruix et al.), hole barriers were 0.20 eV off (root mean square, and 0.64 at worst), and the change from one channel to another 0.13 eV off, while three monolayer transistors' electron barriers (Xing et al. and Liu et al.) were 0.16 to 0.63 eV under the calculated ones. The change from one contact to another is much less sure: in those spectra it was 0.23 eV off, no better than predicting no change (0.20), and in devices, mostly of thicker flakes that were calculated as one sheet, it was 0.34 eV off against 0.42, a gain that rests on one laboratory's series, with only 5 of 14 large calculated changes measured at half their size or more. One more measured contact gave no result, as its relaxation didn't settle. A later comparison, with one spectrum each of MoSSe, WSSe, PtTe₂, phosphorene, arsenene and PbI₂ (such as that of Sakano et al.), was worse: their hole barriers were 0.38 eV off (0.73 for phosphorene), and a change of channel 0.41 eV, against 0.73 for predicting none. Beyond those, only the dichalcogenides of Mo and W, PtSe₂, InSe and GaSe were compared. The other properties, the metallic compounds and most of the other contacts weren't.", "properties": {"electron barrier": {"bar": "missed, with an error of 0.23 eV in a change of contact in spectra, against 0.20 for predicting no change, though it met the bar in devices and, over all the spectra, for a change of channel", "least_change_taken_as_resolved": "0.45 eV"}, "hole barrier": {"bar": "missed, with an error of 0.23 eV in a change of contact in spectra, against 0.20 for predicting no change, though it met the bar in devices and, over all the spectra, for a change of channel", "least_change_taken_as_resolved": "0.45 eV"}}, "failed": {"a barrier's change between two contacts, against spectra": "an error in a change of 0.23 eV, against a bar of 0.40 and 0.20 for predicting no change, though it beat that against devices"}}, "limits": "This is an ideal, clean and static contact to an undoped sheet, unlike a metal that is evaporated straight onto one. The free sheet's edges are moved rigidly, which leaves out the contact's screening of the gap and the mixing of their states. Barriers read from transistors can be far lower. Only pure Fe, Co and Ni have spin, and no charge density wave is looked for, though a contact's free top layer can relax into one. The sheet can shift one thin slab's work function by up to about 0.3 eV.", "notes": ["its edges are moved with the potential at its middle, so once carriers enter a band that lies on one side, the barriers can be off by about 0.3 eV"], "definitions": "The electron barrier is the sheet's conduction edge less the Fermi level, and the hole barrier the Fermi level less its valence edge. The spacing is between the two facing planes of atoms. The work of separation parts the two without letting either relax.", "free_sheet": {"structure": "Janus 2H", "lattice_A": [3.233, 3.233], "ionisation_energy_eV": 5.216, "electron_affinity_eV": 3.286}, "values": {"electron_barrier_eV": 1.903, "hole_barrier_eV": 0.027, "work_function_of_slab_underside_eV": 5.458, "vacuum_level_change_on_adding_sheet_eV": 0.445, "rigid_work_of_separation_J_per_m2": 0.419, "spacing_between_outer_planes_A": 2.437}, "cells": [{"contact_thickness": "9 planes", "contact_strains": [0.0315, -0.0411], "area_A2": 135.78, "weight": 0.5, "values": {"electron_barrier_eV": 1.907, "hole_barrier_eV": 0.023, "work_function_of_slab_underside_eV": 5.448, "vacuum_level_change_on_adding_sheet_eV": 0.459, "rigid_work_of_separation_J_per_m2": 0.418, "spacing_between_outer_planes_A": 2.435}, "largest_force_eV_per_A": 0.037, "structure_from_learned_potential": {"cell_A": [[-1.616, 8.4, 0.0], [-16.165, 0.0, 0.0], [0.0, 0.0, 28.478]], "symbols": ["W", "S", "Se", "W", "S", "Se", "W", "S", "Se", "W", "S", "Se", "W", "S", "Se", "W", "S", "Se", "W", "S", "Se", "W", "S", "Se", "W", "S", "Se", "W", "S", "Se", "W", "S", "Se", "W", "S", "Se", "W", "S", "Se", "W", "S", "Se", "W", "S", "Se", "O", "O", "O", "O", "O", "O", "O", "O", "O", "O", "O", "O", "O", "O", "O", "O", "O", "O", "O", "O", "O", "Ru", "Ru", "Ru", "Ru", "Ru", "Ru", "Ru", "Ru", "Ru", "Ru", "Ru", "Ru", "Ru", "Ru", "O", "O", "O", "O", "O", "O", "O", "O", "O", "O", "O", "O", "O", "O", "O", "O", "O", "O", "O", "O", "O", "O", "O", "O", "O", "O", "O", "O", "Ru", "Ru", "Ru", "Ru", "Ru", "Ru", "Ru", "Ru", "Ru", "Ru", "Ru", "Ru", "Ru", "Ru", "O", "O", "O", "O", "O", "O", "O", "O", "O", "O", "O", "O", "O", "O", "O", "O", "O", "O", "O", "O", "O", "O", "O", "O", "O", "O", "O", "O", "Ru", "Ru", "Ru", "Ru", "Ru", "Ru", "Ru", "Ru", "Ru", "Ru", "Ru", "Ru", "Ru", "Ru", "O", "O", "O", "O", "O", "O", "O"], "positions_A": [[-19.275, 6.416, 19.909], [-19.258, 8.285, 21.432], [-19.294, 8.276, 18.216], [-20.892, 9.214, 19.918], [-20.874, 11.084, 21.446], [-20.908, 11.081, 18.216], [-22.506, 12.012, 19.941], [-22.491, 13.885, 21.46], [-22.524, 13.869, 18.253], [-16.038, 6.415, 19.88], [-16.043, 8.284, 21.41], [-16.03, 8.293, 18.198], [-17.661, 9.217, 19.882], [-17.648, 11.082, 21.411], [-17.662, 11.081, 18.191], [-19.273, 12.016, 19.892], [-19.264, 13.884, 21.421], [-19.284, 13.887, 18.198], [-12.808, 6.418, 19.894], [-12.816, 8.278, 21.429], [-12.786, 8.288, 18.201], [-14.417, 9.215, 19.894], [-14.437, 11.082, 21.422], [-14.394, 11.09, 18.219], [-16.043, 12.02, 19.877], [-16.042, 13.879, 21.411], [-16.029, 13.886, 18.184], [-9.563, 6.41, 19.95], [-9.584, 8.283, 21.472], [-9.552, 8.276, 18.272], [-11.189, 9.218, 19.92], [-11.197, 11.076, 21.458], [-11.173, 11.085, 18.222], [-12.796, 12.014, 19.923], [-12.824, 13.883, 21.45], [-12.774, 13.885, 18.25], [-6.344, 6.414, 19.94], [-6.328, 8.282, 21.47], [-6.354, 8.278, 18.232], [-7.951, 9.211, 19.957], [-7.953, 11.084, 21.478], [-7.958, 11.069, 18.274], [-9.574, 12.016, 19.94], [-9.571, 13.879, 21.477], [-9.571, 13.88, 18.234], [-14.317, 2.393, 15.74], [-7.167, 1.208, 15.737], [-12.481, 4.798, 15.74], [0.01, -0.007, 15.737], [-5.311, 3.609, 15.734], [-10.637, 7.204, 15.74], [-3.455, 6.0, 15.733], [-0.744, 2.27, 14.612], [-9.749, 1.07, 14.596], [-15.063, 4.666, 14.604], [-4.207, 8.275, 14.61], [-7.902, 3.474, 14.599], [-13.214, 7.066, 14.598], [-6.054, 5.877, 14.605], [-13.581, 0.123, 14.608], [-8.043, 7.331, 14.607], [-11.734, 2.524, 14.611], [-17.046, 6.126, 14.603], [-4.579, 1.334, 14.603], [-9.89, 4.927, 14.611], [-2.731, 3.731, 14.599], [-15.244, 1.199, 14.6], [-8.09, 0.002, 14.593], [-13.399, 3.598, 14.598], [-2.542, 7.202, 14.596], [-6.242, 2.405, 14.592], [-11.553, 6.0, 14.594], [-4.392, 4.805, 14.592], [-0.815, 4.199, 14.445], [-9.818, 2.998, 14.45], [-15.13, 6.594, 14.446], [-2.663, 1.804, 14.449], [-7.972, 5.402, 14.452], [-11.665, 0.595, 14.449], [-6.126, 7.805, 14.45], [-14.318, 2.4, 13.286], [-7.159, 1.2, 13.286], [-12.47, 4.8, 13.286], [0.0, 0.0, 13.286], [-5.311, 3.6, 13.286], [-10.623, 7.2, 13.286], [-3.464, 6.0, 13.286], [-11.662, 0.6, 12.584], [-6.12, 7.8, 12.584], [-9.814, 3.0, 12.584], [-15.126, 6.6, 12.584], [-2.656, 1.8, 12.584], [-7.967, 5.4, 12.584], [-0.808, 4.2, 12.584], [-14.208, 0.5, 11.334], [-8.666, 7.699, 11.334], [-12.36, 2.899, 11.334], [-1.507, 6.499, 11.334], [-5.202, 1.699, 11.334], [-10.513, 5.299, 11.334], [-3.354, 4.099, 11.334], [-12.58, 6.7, 11.334], [-5.421, 5.5, 11.334], [-9.116, 0.7, 11.334], [-14.427, 4.3, 11.334], [-3.574, 7.9, 11.334], [-7.268, 3.1, 11.334], [-16.275, 1.9, 11.334], [-14.202, 7.8, 11.332], [-7.043, 6.6, 11.332], [-10.738, 1.8, 11.332], [-16.049, 5.4, 11.332], [-3.579, 0.6, 11.332], [-8.891, 4.2, 11.332], [-1.732, 3.0, 11.332], [-14.318, 2.4, 11.332], [-7.159, 1.2, 11.332], [-12.47, 4.8, 11.332], [0.0, 0.0, 11.332], [-5.311, 3.6, 11.332], [-10.623, 7.2, 11.332], [-3.464, 6.0, 11.332], [-11.662, 0.6, 10.047], [-6.12, 7.8, 10.047], [-9.814, 3.0, 10.047], [-15.126, 6.6, 10.047], [-2.656, 1.8, 10.047], [-7.967, 5.4, 10.047], [-0.808, 4.2, 10.047], [-10.623, 7.2, 9.412], [-3.464, 6.0, 9.412], [-7.159, 1.2, 9.412], [-12.47, 4.8, 9.412], [0.0, 0.0, 9.412], [-5.311, 3.6, 9.412], [-14.318, 2.4, 9.412], [-13.169, 7.099, 8.052], [-6.01, 5.899, 8.052], [-9.705, 1.1, 8.052], [-15.016, 4.699, 8.052], [-4.162, 8.299, 8.052], [-7.857, 3.499, 8.052], [-0.698, 2.299, 8.052], [-9.924, 4.9, 8.052], [-2.765, 3.7, 8.052], [-8.077, 7.3, 8.052], [-11.772, 2.5, 8.052], [-17.083, 6.1, 8.052], [-4.613, 1.3, 8.052], [-13.619, 0.1, 8.052], [-11.546, 6.0, 8.133], [-4.388, 4.8, 8.133], [-8.082, 0.0, 8.133], [-13.394, 3.6, 8.133], [-2.54, 7.2, 8.133], [-6.235, 2.4, 8.133], [-15.241, 1.2, 8.133], [-11.662, 0.6, 8.133], [-6.12, 7.8, 8.133], [-9.814, 3.0, 8.133], [-15.126, 6.6, 8.133], [-2.656, 1.8, 8.133], [-7.967, 5.4, 8.133], [-0.808, 4.2, 8.133], [-10.623, 7.2, 7.0], [-3.464, 6.0, 7.0], [-7.159, 1.2, 7.0], [-12.47, 4.8, 7.0], [0.0, 0.0, 7.0], [-5.311, 3.6, 7.0], [-14.318, 2.4, 7.0]]}, "structure_after_dft": {"cell_A": [[-1.616, 8.4, 0.0], [-16.165, 0.0, 0.0], [0.0, 0.0, 28.478]], "symbols": ["W", "S", "Se", "W", "S", "Se", "W", "S", "Se", "W", "S", "Se", "W", "S", "Se", "W", "S", "Se", "W", "S", "Se", "W", "S", "Se", "W", "S", "Se", "W", "S", "Se", "W", "S", "Se", "W", "S", "Se", "W", "S", "Se", "W", "S", "Se", "W", "S", "Se", "O", "O", "O", "O", "O", "O", "O", "O", "O", "O", "O", "O", "O", "O", "O", "O", "O", "O", "O", "O", "O", "Ru", "Ru", "Ru", "Ru", "Ru", "Ru", "Ru", "Ru", "Ru", "Ru", "Ru", "Ru", "Ru", "Ru", "O", "O", "O", "O", "O", "O", "O", "O", "O", "O", "O", "O", "O", "O", "O", "O", "O", "O", "O", "O", "O", "O", "O", "O", "O", "O", "O", "O", "Ru", "Ru", "Ru", "Ru", "Ru", "Ru", "Ru", "Ru", "Ru", "Ru", "Ru", "Ru", "Ru", "Ru", "O", "O", "O", "O", "O", "O", "O", "O", "O", "O", "O", "O", "O", "O", "O", "O", "O", "O", "O", "O", "O", "O", "O", "O", "O", "O", "O", "O", "Ru", "Ru", "Ru", "Ru", "Ru", "Ru", "Ru", "Ru", "Ru", "Ru", "Ru", "Ru", "Ru", "Ru", "O", "O", "O", "O", "O", "O", "O"], "positions_A": [[-19.326, 6.382, 19.882], [-19.31, 8.254, 21.406], [-19.345, 8.246, 18.182], [-20.939, 9.183, 19.889], [-20.925, 11.048, 21.418], [-20.956, 11.047, 18.18], [-22.559, 11.981, 19.91], [-22.548, 13.855, 21.434], [-22.574, 13.84, 18.218], [-16.089, 6.387, 19.857], [-16.092, 8.252, 21.389], [-16.079, 8.257, 18.163], [-17.708, 9.184, 19.856], [-17.7, 11.05, 21.387], [-17.727, 11.057, 18.162], [-19.326, 11.983, 19.873], [-19.312, 13.853, 21.397], [-19.333, 13.847, 18.166], [-12.857, 6.387, 19.858], [-12.865, 8.246, 21.396], [-12.848, 8.264, 18.156], [-14.47, 9.189, 19.869], [-14.489, 11.054, 21.405], [-14.437, 11.062, 18.193], [-16.091, 11.984, 19.849], [-16.092, 13.85, 21.38], [-16.091, 13.858, 18.145], [-9.623, 6.389, 19.913], [-9.641, 8.255, 21.448], [-9.6, 8.253, 18.235], [-11.24, 9.185, 19.884], [-11.244, 11.044, 21.426], [-11.234, 11.061, 18.182], [-12.85, 11.99, 19.902], [-12.877, 13.862, 21.426], [-12.827, 13.851, 18.21], [-6.391, 6.382, 19.905], [-6.373, 8.246, 21.436], [-6.404, 8.248, 18.196], [-8.007, 9.183, 19.933], [-8.011, 11.058, 21.455], [-8.014, 11.036, 18.246], [-9.627, 11.984, 19.908], [-9.622, 13.85, 21.435], [-9.625, 13.851, 18.194], [-14.337, 2.401, 15.907], [-7.144, 1.212, 15.647], [-12.492, 4.782, 15.647], [0.012, 0.016, 15.683], [-5.278, 3.592, 15.9], [-10.636, 7.198, 15.814], [-3.468, 5.99, 15.676], [-0.709, 2.28, 14.592], [-9.733, 1.065, 14.582], [-15.068, 4.66, 14.587], [-4.197, 8.274, 14.592], [-7.883, 3.482, 14.604], [-13.194, 7.061, 14.582], [-6.046, 5.861, 14.597], [-13.582, 0.139, 14.59], [-8.054, 7.333, 14.593], [-11.746, 2.514, 14.605], [-17.048, 6.132, 14.584], [-4.563, 1.34, 14.586], [-9.899, 4.93, 14.586], [-2.755, 3.726, 14.586], [-15.196, 1.25, 14.63], [-8.098, -0.018, 14.612], [-13.442, 3.539, 14.632], [-2.538, 7.203, 14.59], [-6.19, 2.456, 14.631], [-11.54, 6.014, 14.606], [-4.43, 4.753, 14.628], [-0.824, 4.202, 14.458], [-9.814, 2.997, 14.475], [-15.122, 6.598, 14.466], [-2.643, 1.804, 14.461], [-7.973, 5.405, 14.462], [-11.655, 0.59, 14.459], [-6.125, 7.802, 14.472], [-14.318, 2.4, 13.294], [-7.159, 1.2, 13.294], [-12.47, 4.8, 13.294], [0.0, 0.0, 13.294], [-5.311, 3.6, 13.294], [-10.623, 7.2, 13.294], [-3.464, 6.0, 13.294], [-11.662, 0.6, 12.6], [-6.12, 7.8, 12.6], [-9.814, 3.0, 12.6], [-15.126, 6.6, 12.6], [-2.656, 1.8, 12.6], [-7.967, 5.4, 12.6], [-0.808, 4.2, 12.6], [-14.208, 0.5, 11.361], [-8.666, 7.699, 11.361], [-12.36, 2.899, 11.361], [-1.507, 6.499, 11.361], [-5.202, 1.699, 11.361], [-10.513, 5.299, 11.361], [-3.354, 4.099, 11.361], [-12.58, 6.7, 11.361], [-5.421, 5.5, 11.361], [-9.116, 0.7, 11.361], [-14.427, 4.3, 11.361], [-3.574, 7.9, 11.361], [-7.268, 3.1, 11.361], [-16.275, 1.9, 11.361], [-14.202, 7.8, 11.356], [-7.043, 6.6, 11.356], [-10.738, 1.8, 11.356], [-16.049, 5.4, 11.356], [-3.579, 0.6, 11.356], [-8.891, 4.2, 11.356], [-1.732, 3.0, 11.356], [-14.318, 2.4, 11.356], [-7.159, 1.2, 11.356], [-12.47, 4.8, 11.356], [0.0, 0.0, 11.356], [-5.311, 3.6, 11.356], [-10.623, 7.2, 11.356], [-3.464, 6.0, 11.356], [-11.662, 0.6, 10.078], [-6.12, 7.8, 10.078], [-9.814, 3.0, 10.078], [-15.126, 6.6, 10.078], [-2.656, 1.8, 10.078], [-7.967, 5.4, 10.078], [-0.808, 4.2, 10.078], [-10.623, 7.2, 9.467], [-3.464, 6.0, 9.467], [-7.159, 1.2, 9.467], [-12.47, 4.8, 9.467], [0.0, 0.0, 9.467], [-5.311, 3.6, 9.467], [-14.318, 2.4, 9.467], [-13.169, 7.099, 8.097], [-6.01, 5.899, 8.097], [-9.705, 1.1, 8.097], [-15.016, 4.699, 8.097], [-4.162, 8.299, 8.097], [-7.857, 3.499, 8.097], [-0.698, 2.299, 8.097], [-9.924, 4.9, 8.097], [-2.765, 3.7, 8.097], [-8.077, 7.3, 8.097], [-11.772, 2.5, 8.097], [-17.083, 6.1, 8.097], [-4.613, 1.3, 8.097], [-13.619, 0.1, 8.097], [-11.546, 6.0, 8.175], [-4.388, 4.8, 8.175], [-8.082, 0.0, 8.175], [-13.394, 3.6, 8.175], [-2.54, 7.2, 8.175], [-6.235, 2.4, 8.175], [-15.241, 1.2, 8.175], [-11.662, 0.6, 8.175], [-6.12, 7.8, 8.175], [-9.814, 3.0, 8.175], [-15.126, 6.6, 8.175], [-2.656, 1.8, 8.175], [-7.967, 5.4, 8.175], [-0.808, 4.2, 8.175], [-10.623, 7.2, 7.055], [-3.464, 6.0, 7.055], [-7.159, 1.2, 7.055], [-12.47, 4.8, 7.055], [0.0, 0.0, 7.055], [-5.311, 3.6, 7.055], [-14.318, 2.4, 7.055]]}}, {"contact_thickness": "12 planes", "contact_strains": [0.0315, -0.0411], "area_A2": 135.78, "weight": 0.5, "values": {"electron_barrier_eV": 1.899, "hole_barrier_eV": 0.031, "work_function_of_slab_underside_eV": 5.468, "vacuum_level_change_on_adding_sheet_eV": 0.432, "rigid_work_of_separation_J_per_m2": 0.42, "spacing_between_outer_planes_A": 2.438}, "largest_force_eV_per_A": 0.051, "structure_from_learned_potential": {"cell_A": [[-1.616, 8.4, 0.0], [-16.165, 0.0, 0.0], [0.0, 0.0, 31.679]], "symbols": ["W", "S", "Se", "W", "S", "Se", "W", "S", "Se", "W", "S", "Se", "W", "S", "Se", "W", "S", "Se", "W", "S", "Se", "W", "S", "Se", "W", "S", "Se", "W", "S", "Se", "W", "S", "Se", "W", "S", "Se", "W", "S", "Se", "W", "S", "Se", "W", "S", "Se", "O", "O", "O", "O", "O", "O", "O", "O", "O", "O", "O", "O", "O", "O", "O", "O", "O", "O", "O", "O", "O", "Ru", "Ru", "Ru", "Ru", "Ru", "Ru", "Ru", "Ru", "Ru", "Ru", "Ru", "Ru", "Ru", "Ru", "O", "O", "O", "O", "O", "O", "O", "O", "O", "O", "O", "O", "O", "O", "O", "O", "O", "O", "O", "O", "O", "O", "O", "O", "O", "O", "O", "O", "Ru", "Ru", "Ru", "Ru", "Ru", "Ru", "Ru", "Ru", "Ru", "Ru", "Ru", "Ru", "Ru", "Ru", "O", "O", "O", "O", "O", "O", "O", "O", "O", "O", "O", "O", "O", "O", "O", "O", "O", "O", "O", "O", "O", "O", "O", "O", "O", "O", "O", "O", "Ru", "Ru", "Ru", "Ru", "Ru", "Ru", "Ru", "Ru", "Ru", "Ru", "Ru", "Ru", "Ru", "Ru", "O", "O", "O", "O", "O", "O", "O", "O", "O", "O", "O", "O", "O", "O", "O", "O", "O", "O", "O", "O", "O", "O", "O", "O", "O", "O", "O", "O", "Ru", "Ru", "Ru", "Ru", "Ru", "Ru", "Ru", "Ru", "Ru", "Ru", "Ru", "Ru", "Ru", "Ru", "O", "O", "O", "O", "O", "O", "O"], "positions_A": [[-28.497, 5.59, 23.086], [-28.481, 7.454, 24.613], [-28.501, 7.453, 21.395], [-30.108, 8.388, 23.096], [-30.098, 10.257, 24.625], [-30.122, 10.258, 21.402], [-31.728, 11.188, 23.114], [-31.709, 13.056, 24.637], [-31.748, 13.047, 21.422], [-25.252, 5.589, 23.091], [-25.27, 7.456, 24.618], [-25.23, 7.464, 21.416], [-26.878, 8.393, 23.077], [-26.875, 10.253, 24.609], [-26.866, 10.259, 21.384], [-28.49, 11.188, 23.082], [-28.492, 13.057, 24.61], [-28.485, 13.065, 21.398], [-22.024, 5.593, 23.116], [-22.034, 7.449, 24.655], [-22.007, 7.459, 21.418], [-23.63, 8.388, 23.118], [-23.659, 10.256, 24.645], [-23.608, 10.26, 21.446], [-25.26, 11.192, 23.09], [-25.266, 13.052, 24.625], [-25.239, 13.062, 21.396], [-18.787, 5.584, 23.158], [-18.791, 7.456, 24.679], [-18.79, 7.442, 21.475], [-20.41, 8.39, 23.138], [-20.409, 10.252, 24.676], [-20.404, 10.254, 21.433], [-22.014, 11.184, 23.147], [-22.038, 13.056, 24.67], [-22.002, 13.05, 21.47], [-15.564, 5.586, 23.122], [-15.545, 7.455, 24.651], [-15.578, 7.452, 21.42], [-17.177, 8.383, 23.146], [-17.164, 10.257, 24.664], [-17.193, 10.242, 21.458], [-18.796, 11.186, 23.142], [-18.782, 13.053, 24.673], [-18.804, 13.05, 21.435], [-14.308, 2.402, 18.933], [-7.17, 1.198, 18.94], [-12.462, 4.795, 18.935], [-0.002, 0.012, 18.934], [-5.329, 3.605, 18.94], [-10.622, 7.193, 18.941], [-3.475, 6.01, 18.936], [-0.742, 2.279, 17.805], [-9.751, 1.067, 17.807], [-15.06, 4.676, 17.809], [-4.207, 8.275, 17.798], [-7.903, 3.466, 17.797], [-13.214, 7.072, 17.812], [-6.054, 5.87, 17.795], [-13.584, 0.133, 17.8], [-8.039, 7.324, 17.813], [-11.734, 2.527, 17.803], [-17.049, 6.134, 17.806], [-4.577, 1.328, 17.812], [-9.885, 4.923, 17.809], [-2.732, 3.732, 17.809], [-15.246, 1.206, 17.792], [-8.087, -0.003, 17.799], [-13.397, 3.604, 17.795], [-2.546, 7.205, 17.792], [-6.242, 2.399, 17.794], [-11.548, 6.0, 17.799], [-4.396, 4.802, 17.792], [-0.814, 4.206, 17.651], [-9.819, 2.995, 17.646], [-15.132, 6.604, 17.65], [-2.66, 1.803, 17.652], [-7.97, 5.394, 17.649], [-11.669, 0.601, 17.646], [-6.122, 7.798, 17.651], [-14.318, 2.4, 16.484], [-7.159, 1.2, 16.484], [-12.47, 4.8, 16.484], [0.0, 0.0, 16.484], [-5.311, 3.6, 16.484], [-10.623, 7.2, 16.484], [-3.464, 6.0, 16.484], [-11.662, 0.6, 15.784], [-6.12, 7.8, 15.784], [-9.814, 3.0, 15.784], [-15.126, 6.6, 15.784], [-2.656, 1.8, 15.784], [-7.967, 5.4, 15.784], [-0.808, 4.2, 15.784], [-14.208, 0.5, 14.531], [-8.666, 7.699, 14.531], [-12.36, 2.899, 14.531], [-1.507, 6.499, 14.531], [-5.202, 1.699, 14.531], [-10.513, 5.299, 14.531], [-3.354, 4.099, 14.531], [-12.58, 6.7, 14.531], [-5.421, 5.5, 14.531], [-9.116, 0.7, 14.531], [-14.427, 4.3, 14.531], [-3.574, 7.9, 14.531], [-7.268, 3.1, 14.531], [-16.275, 1.9, 14.531], [-14.202, 7.8, 14.536], [-7.043, 6.6, 14.536], [-10.738, 1.8, 14.536], [-16.049, 5.4, 14.536], [-3.579, 0.6, 14.536], [-8.891, 4.2, 14.536], [-1.732, 3.0, 14.536], [-14.318, 2.4, 14.536], [-7.159, 1.2, 14.536], [-12.47, 4.8, 14.536], [0.0, 0.0, 14.536], [-5.311, 3.6, 14.536], [-10.623, 7.2, 14.536], [-3.464, 6.0, 14.536], [-11.662, 0.6, 13.279], [-6.12, 7.8, 13.279], [-9.814, 3.0, 13.279], [-15.126, 6.6, 13.279], [-2.656, 1.8, 13.279], [-7.967, 5.4, 13.279], [-0.808, 4.2, 13.279], [-10.623, 7.2, 12.586], [-3.464, 6.0, 12.586], [-7.159, 1.2, 12.586], [-12.47, 4.8, 12.586], [0.0, 0.0, 12.586], [-5.311, 3.6, 12.586], [-14.318, 2.4, 12.586], [-13.169, 7.099, 11.335], [-6.01, 5.899, 11.335], [-9.705, 1.1, 11.335], [-15.016, 4.699, 11.335], [-4.162, 8.299, 11.335], [-7.857, 3.499, 11.335], [-0.698, 2.299, 11.335], [-9.924, 4.9, 11.335], [-2.765, 3.7, 11.335], [-8.077, 7.3, 11.335], [-11.772, 2.5, 11.335], [-17.083, 6.1, 11.335], [-4.613, 1.3, 11.335], [-13.619, 0.1, 11.335], [-11.546, 6.0, 11.328], [-4.388, 4.8, 11.328], [-8.082, 0.0, 11.328], [-13.394, 3.6, 11.328], [-2.54, 7.2, 11.328], [-6.235, 2.4, 11.328], [-15.241, 1.2, 11.328], [-11.662, 0.6, 11.328], [-6.12, 7.8, 11.328], [-9.814, 3.0, 11.328], [-15.126, 6.6, 11.328], [-2.656, 1.8, 11.328], [-7.967, 5.4, 11.328], [-0.808, 4.2, 11.328], [-10.623, 7.2, 10.052], [-3.464, 6.0, 10.052], [-7.159, 1.2, 10.052], [-12.47, 4.8, 10.052], [0.0, 0.0, 10.052], [-5.311, 3.6, 10.052], [-14.318, 2.4, 10.052], [-7.967, 5.4, 9.41], [-0.808, 4.2, 9.41], [-6.12, 7.8, 9.41], [-9.814, 3.0, 9.41], [-15.126, 6.6, 9.41], [-2.656, 1.8, 9.41], [-11.662, 0.6, 9.41], [-10.513, 5.299, 8.054], [-3.354, 4.099, 8.054], [-8.666, 7.699, 8.054], [-12.36, 2.899, 8.054], [-1.507, 6.499, 8.054], [-5.202, 1.699, 8.054], [-14.208, 0.5, 8.054], [-7.268, 3.1, 8.054], [-16.275, 1.9, 8.054], [-5.421, 5.5, 8.054], [-9.116, 0.7, 8.054], [-14.427, 4.3, 8.054], [-3.574, 7.9, 8.054], [-12.58, 6.7, 8.054], [-8.891, 4.2, 8.135], [-1.732, 3.0, 8.135], [-7.043, 6.6, 8.135], [-10.738, 1.8, 8.135], [-16.049, 5.4, 8.135], [-3.579, 0.6, 8.135], [-14.202, 7.8, 8.135], [-10.623, 7.2, 8.135], [-3.464, 6.0, 8.135], [-7.159, 1.2, 8.135], [-12.47, 4.8, 8.135], [0.0, 0.0, 8.135], [-5.311, 3.6, 8.135], [-14.318, 2.4, 8.135], [-7.967, 5.4, 7.0], [-0.808, 4.2, 7.0], [-6.12, 7.8, 7.0], [-9.814, 3.0, 7.0], [-15.126, 6.6, 7.0], [-2.656, 1.8, 7.0], [-11.662, 0.6, 7.0]]}, "structure_after_dft": {"cell_A": [[-1.616, 8.4, 0.0], [-16.165, 0.0, 0.0], [0.0, 0.0, 31.679]], "symbols": ["W", "S", "Se", "W", "S", "Se", "W", "S", "Se", "W", "S", "Se", "W", "S", "Se", "W", "S", "Se", "W", "S", "Se", "W", "S", "Se", "W", "S", "Se", "W", "S", "Se", "W", "S", "Se", "W", "S", "Se", "W", "S", "Se", "W", "S", "Se", "W", "S", "Se", "O", "O", "O", "O", "O", "O", "O", "O", "O", "O", "O", "O", "O", "O", "O", "O", "O", "O", "O", "O", "O", "Ru", "Ru", "Ru", "Ru", "Ru", "Ru", "Ru", "Ru", "Ru", "Ru", "Ru", "Ru", "Ru", "Ru", "O", "O", "O", "O", "O", "O", "O", "O", "O", "O", "O", "O", "O", "O", "O", "O", "O", "O", "O", "O", "O", "O", "O", "O", "O", "O", "O", "O", "Ru", "Ru", "Ru", "Ru", "Ru", "Ru", "Ru", "Ru", "Ru", "Ru", "Ru", "Ru", "Ru", "Ru", "O", "O", "O", "O", "O", "O", "O", "O", "O", "O", "O", "O", "O", "O", "O", "O", "O", "O", "O", "O", "O", "O", "O", "O", "O", "O", "O", "O", "Ru", "Ru", "Ru", "Ru", "Ru", "Ru", "Ru", "Ru", "Ru", "Ru", "Ru", "Ru", "Ru", "Ru", "O", "O", "O", "O", "O", "O", "O", "O", "O", "O", "O", "O", "O", "O", "O", "O", "O", "O", "O", "O", "O", "O", "O", "O", "O", "O", "O", "O", "Ru", "Ru", "Ru", "Ru", "Ru", "Ru", "Ru", "Ru", "Ru", "Ru", "Ru", "Ru", "Ru", "Ru", "O", "O", "O", "O", "O", "O", "O"], "positions_A": [[-28.519, 5.525, 23.059], [-28.509, 7.392, 24.59], [-28.539, 7.397, 21.366], [-30.137, 8.325, 23.076], [-30.121, 10.195, 24.599], [-30.144, 10.189, 21.367], [-31.752, 11.124, 23.086], [-31.737, 12.995, 24.61], [-31.772, 12.986, 21.387], [-25.28, 5.53, 23.067], [-25.298, 7.395, 24.603], [-25.25, 7.403, 21.388], [-26.901, 8.326, 23.049], [-26.901, 10.192, 24.58], [-26.903, 10.199, 21.346], [-28.516, 11.128, 23.057], [-28.517, 12.993, 24.589], [-28.509, 12.997, 21.363], [-22.051, 5.528, 23.082], [-22.055, 7.386, 24.622], [-22.045, 7.403, 21.379], [-23.661, 8.332, 23.097], [-23.687, 10.202, 24.622], [-23.637, 10.194, 21.406], [-25.284, 11.128, 23.056], [-25.291, 12.988, 24.594], [-25.276, 13.005, 21.355], [-18.817, 5.525, 23.133], [-18.823, 7.401, 24.654], [-18.821, 7.378, 21.445], [-20.437, 8.326, 23.104], [-20.433, 10.191, 24.633], [-20.434, 10.194, 21.392], [-22.049, 11.13, 23.111], [-22.069, 12.996, 24.646], [-22.024, 12.996, 21.434], [-15.585, 5.524, 23.092], [-15.571, 7.39, 24.62], [-15.602, 7.388, 21.382], [-17.204, 8.323, 23.112], [-17.194, 10.197, 24.636], [-17.216, 10.183, 21.421], [-18.818, 11.123, 23.105], [-18.802, 12.987, 24.637], [-18.83, 12.99, 21.397], [-14.313, 2.39, 18.869], [-7.175, 1.184, 18.848], [-12.458, 4.819, 18.889], [0.028, -0.009, 19.078], [-5.326, 3.596, 19.028], [-10.637, 7.202, 19.095], [-3.456, 6.004, 18.847], [-0.736, 2.262, 17.803], [-9.755, 1.063, 17.786], [-15.051, 4.674, 17.796], [-4.192, 8.276, 17.804], [-7.882, 3.464, 17.786], [-13.184, 7.081, 17.799], [-6.043, 5.862, 17.788], [-13.602, 0.126, 17.791], [-8.05, 7.316, 17.803], [-11.731, 2.536, 17.786], [-17.036, 6.138, 17.787], [-4.583, 1.329, 17.791], [-9.886, 4.94, 17.797], [-2.741, 3.729, 17.798], [-15.279, 1.157, 17.827], [-8.126, -0.053, 17.826], [-13.386, 3.607, 17.787], [-2.504, 7.245, 17.825], [-6.224, 2.417, 17.808], [-11.504, 6.05, 17.835], [-4.41, 4.773, 17.816], [-0.814, 4.201, 17.673], [-9.808, 3.001, 17.666], [-15.117, 6.603, 17.664], [-2.659, 1.802, 17.664], [-7.962, 5.392, 17.66], [-11.675, 0.605, 17.66], [-6.12, 7.795, 17.675], [-14.318, 2.4, 16.492], [-7.159, 1.2, 16.492], [-12.47, 4.8, 16.492], [0.0, 0.0, 16.492], [-5.311, 3.6, 16.492], [-10.623, 7.2, 16.492], [-3.464, 6.0, 16.492], [-11.662, 0.6, 15.807], [-6.12, 7.8, 15.807], [-9.814, 3.0, 15.807], [-15.126, 6.6, 15.807], [-2.656, 1.8, 15.807], [-7.967, 5.4, 15.807], [-0.808, 4.2, 15.807], [-14.208, 0.5, 14.56], [-8.666, 7.699, 14.56], [-12.36, 2.899, 14.56], [-1.507, 6.499, 14.56], [-5.202, 1.699, 14.56], [-10.513, 5.299, 14.56], [-3.354, 4.099, 14.56], [-12.58, 6.7, 14.56], [-5.421, 5.5, 14.56], [-9.116, 0.7, 14.56], [-14.427, 4.3, 14.56], [-3.574, 7.9, 14.56], [-7.268, 3.1, 14.56], [-16.275, 1.9, 14.56], [-14.202, 7.8, 14.561], [-7.043, 6.6, 14.561], [-10.738, 1.8, 14.561], [-16.049, 5.4, 14.561], [-3.579, 0.6, 14.561], [-8.891, 4.2, 14.561], [-1.732, 3.0, 14.561], [-14.318, 2.4, 14.561], [-7.159, 1.2, 14.561], [-12.47, 4.8, 14.561], [0.0, 0.0, 14.561], [-5.311, 3.6, 14.561], [-10.623, 7.2, 14.561], [-3.464, 6.0, 14.561], [-11.662, 0.6, 13.307], [-6.12, 7.8, 13.307], [-9.814, 3.0, 13.307], [-15.126, 6.6, 13.307], [-2.656, 1.8, 13.307], [-7.967, 5.4, 13.307], [-0.808, 4.2, 13.307], [-10.623, 7.2, 12.624], [-3.464, 6.0, 12.624], [-7.159, 1.2, 12.624], [-12.47, 4.8, 12.624], [0.0, 0.0, 12.624], [-5.311, 3.6, 12.624], [-14.318, 2.4, 12.624], [-13.169, 7.099, 11.373], [-6.01, 5.899, 11.373], [-9.705, 1.1, 11.373], [-15.016, 4.699, 11.373], [-4.162, 8.299, 11.373], [-7.857, 3.499, 11.373], [-0.698, 2.299, 11.373], [-9.924, 4.9, 11.373], [-2.765, 3.7, 11.373], [-8.077, 7.3, 11.373], [-11.772, 2.5, 11.373], [-17.083, 6.1, 11.373], [-4.613, 1.3, 11.373], [-13.619, 0.1, 11.373], [-11.546, 6.0, 11.367], [-4.388, 4.8, 11.367], [-8.082, 0.0, 11.367], [-13.394, 3.6, 11.367], [-2.54, 7.2, 11.367], [-6.235, 2.4, 11.367], [-15.241, 1.2, 11.367], [-11.662, 0.6, 11.367], [-6.12, 7.8, 11.367], [-9.814, 3.0, 11.367], [-15.126, 6.6, 11.367], [-2.656, 1.8, 11.367], [-7.967, 5.4, 11.367], [-0.808, 4.2, 11.367], [-10.623, 7.2, 10.089], [-3.464, 6.0, 10.089], [-7.159, 1.2, 10.089], [-12.47, 4.8, 10.089], [0.0, 0.0, 10.089], [-5.311, 3.6, 10.089], [-14.318, 2.4, 10.089], [-7.967, 5.4, 9.474], [-0.808, 4.2, 9.474], [-6.12, 7.8, 9.474], [-9.814, 3.0, 9.474], [-15.126, 6.6, 9.474], [-2.656, 1.8, 9.474], [-11.662, 0.6, 9.474], [-10.513, 5.299, 8.106], [-3.354, 4.099, 8.106], [-8.666, 7.699, 8.106], [-12.36, 2.899, 8.106], [-1.507, 6.499, 8.106], [-5.202, 1.699, 8.106], [-14.208, 0.5, 8.106], [-7.268, 3.1, 8.106], [-16.275, 1.9, 8.106], [-5.421, 5.5, 8.106], [-9.116, 0.7, 8.106], [-14.427, 4.3, 8.106], [-3.574, 7.9, 8.106], [-12.58, 6.7, 8.106], [-8.891, 4.2, 8.19], [-1.732, 3.0, 8.19], [-7.043, 6.6, 8.19], [-10.738, 1.8, 8.19], [-16.049, 5.4, 8.19], [-3.579, 0.6, 8.19], [-14.202, 7.8, 8.19], [-10.623, 7.2, 8.19], [-3.464, 6.0, 8.19], [-7.159, 1.2, 8.19], [-12.47, 4.8, 8.19], [0.0, 0.0, 8.19], [-5.311, 3.6, 8.19], [-14.318, 2.4, 8.19], [-7.967, 5.4, 7.067], [-0.808, 4.2, 7.067], [-6.12, 7.8, 7.067], [-9.814, 3.0, 7.067], [-15.126, 6.6, 7.067], [-2.656, 1.8, 7.067], [-11.662, 0.6, 7.067]]}}], "notes_on_the_results": {"notes": ["the sheet is polar, so its ionisation energy and affinity are those of the side that faces the contact; on the free sheet's far side the vacuum level differs from that side's by +0.71 eV, in r²SCAN"]}, "run_times": ["starting structure from the learned potential PET-MAD, 2 runs (171 to 213 atoms): 128 to 169 s each on 16 vCPUs (Intel Xeon).", "r²SCAN+rVV10 relaxation in our DFT code, 2 runs (171 to 213 atoms): 2,422 to 4,459 s each on 60 vCPUs (AMD EPYC).", "r²SCAN+rVV10 single point in our DFT code, 2 runs (171 to 213 atoms): 342 to 518 s each on 60 vCPUs (AMD EPYC).", "r²SCAN+rVV10 single points on the whole and its two parts in our DFT code, 2 runs (171 to 213 atoms): 319 to 870 s each on 60 vCPUs (AMD EPYC)."]}